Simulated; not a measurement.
{"formula": "NaVO(PO4)", "space_group": "P2_1/c", "property": "magnetic ground state among collinear orders", "method": {"name": "r²SCAN+U (U = 1 eV on V)", "program": "dft", "known_error": "On oxides and halides with a U in our tests, it told rightly whether a magnet has a net moment or is an antiferromagnet in 158 of 184, missed measured ordered moments by 0.3 μB on average, and gave an order to 10 of 11 that really have none. Its competing phases and elements may have used one too. Put on one zero, their energies agreed within 0.13 meV per atom in nine of ten, but about one magnetic run in fifty ended in another state."}, "notes": ["The moments are spins alone, and a site's is that within a sphere whose radius is about 0.4 of its atom's shortest bond.", "A label such as O3 counts that element's sites, in the structure's order.", "A U can give moments to a compound with one d electron that really has none, as it does the metal SrVO₃, and VO₂, whose ions really pair."], "caution": "Some of these results are doubtful; see the notes after them.", "structure": {"cell": {"a": 6.525, "b": 8.452, "c": 7.029, "beta": 114.88}, "sites": [["Na", "4e", 0.2447, 0.0842, 0.221], ["V", "4e", 0.2542, 0.7608, 0.477], ["P", "4e", 0.2497, 0.0672, 0.7485], ["O", "4e", 0.0623, 0.1724, 0.5914], ["O", "4e", 0.1549, 0.5376, 0.3736], ["O", "4e", 0.2482, 0.6825, 0.7495], ["O", "4e", 0.3564, 0.5361, 0.1325], ["O", "4e", 0.4278, 0.1818, 0.8987]], "relaxed_in": "r²SCAN+U (U = 1 eV on V)", "starting_structure": "a measured one from the Crystallography Open Database"}, "values": {"magnetic_order": "antiferromagnetic", "kind_of_order_is_decided_in_this_method": true, "net_moment_μB_per_formula_unit": 0.0, "site_moments_μB": {"V": [0.74, -0.74], "O3": [0.1, -0.1]}, "list_of_orders": [{"order": "the ground state's order (spins opposed in none of the V–V pairs at 3.52 Å, all at 5.09 Å and all at 5.32 Å)", "energy_meV_per_magnetic_atom": -1.8}, {"order": "spins opposed in none of the V–V pairs at 3.52 Å, none at 5.09 Å and all at 5.32 Å", "energy_meV_per_magnetic_atom": -1.3}, {"order": "spins opposed in half of the V–V pairs at 3.52 Å, none at 5.09 Å and all at 5.32 Å", "energy_meV_per_magnetic_atom": -1.1}, {"order": "spins opposed in none of the V–V pairs at 3.52 Å, all at 5.09 Å and none at 5.32 Å", "energy_meV_per_magnetic_atom": -1.1}, {"order": "spins opposed in all of the V–V pairs at 3.52 Å, all at 5.09 Å and all at 5.32 Å", "energy_meV_per_magnetic_atom": -0.2}, {"order": "parallel spins", "energy_meV_per_magnetic_atom": 0}]}, "ground_state": {"method": "r²SCAN+U", "program": "dft", "energy_above_hull_meV_per_atom": 0}, "notes_on_the_results": {"notes": ["By their coarse meshes of k-points, the list's energies can be several meV off.", "Spins are parallel out to 3.52 Å, and opposed in all of the V–V pairs at 5.09 Å and in all at 5.32 Å. The spins form alternating (010) layers, 4.2 Å apart. The pairs that O bridges at over 140° are V–O–V at 3.52 Å (144°), all parallel.", "This is the lowest state found from 16 collinear starts. The list's distances and energies, per V, are from rougher runs with fewer k-points, on the structure relaxed from parallel spins. With the full k-points, and relaxed only where that promised a gain, this state lies 1.8 meV per V below parallel spins. Relaxing this order promised next to no gain, so its structure is the one to which the parallel start relaxed. The list leaves out further states, from 0.0 up.", "The electrons with a U may settle in several states, and this is the lowest that a search found in this cell."]}}